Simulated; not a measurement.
{"series": "B in place of the Si on the dangling bonds in a stack of SiO₂ on Si(001)", "what_changes": "the site", "about": "These values are gathered from the members' own records, and the series may have further members that aren't given here. A pair of members is compared in the methods that have both. The methods disagree on it if two put it in opposite orders, each by more than any stated margin, and it's otherwise too close to tell if one is within that margin. Signs are counted likewise. A percentage is null where the mean size is within the margin. Agreement between methods doesn't show that they're right.", "quantities": [{"quantity": "the energy that passivation takes up, in eV, with atoms exchanged with their elements and the Fermi level at mid-gap in Si", "methods_and_checks": ["Plane-wave PAW DFT, with waves that fade out about a cutoff of 510 eV and end at 561, the one k-point (¼, ¼, ¼) and 0.01 eV of Gaussian smearing. The meta-GGA r²SCAN and the screened hybrid HSE06 each relaxed all the atoms, at a fixed lattice. The learned potential PET-MAD proposed the forms. Each defect is in its lowest held charge, and a group such as OH is whole unless a note says otherwise. A layer's band edges are calculated apart, in the same functional on a k-mesh, and lined up by the potential at its inner atoms. They are the bulk material's, and lack a thin layer's confinement, though a monolayer's are those of the lone sheet. A crystal's have r²SCAN's shift from spin–orbit coupling, which nothing else has, and a glass's lie in the tails of its bands. Against 10 measured activation energies of H₂'s reaction with dangling bonds and of the H's loss, with zero-point terms, HSE06 was 0.35 eV off on average (16% of their size). That missed our marks, but beat predicting no change between like cases. The others' mean misses were: HISS 0.36 eV (17%), r²SCAN 0.39 eV (18%). At the Si and Ge of a channel, its barriers counted from H₂ in the gas were on average 0.33 eV too low (21%), and its energies to free an H atom 0.48 eV too high (18%). Some of the measured barriers count from H₂ dissolved in the oxide, which could move that first error by 0.1 eV (6%) either way. Those are all in Si, SiGe, SiC or SiO₂, and no other material's, passivant's or step's energy was checked. r²SCAN's anharmonic X–H stretches were on average 2.6% from 12 measured ones, some of them on free surfaces. That failed our check, as it did no better between like cases than predicting no change. Against 10 measured levels of dangling bonds at Si and SiC under SiO₂, HSE06 was 0.58 eV off on average (28% of the gap). That failed our check, as it did no better between like cases than predicting no change. On Si its +1/0 levels were on average 0.31 eV too low (28%), and its 0/−1 levels 0.13 eV too high (12%). On SiC those of a C adatom over a second-layer C, which may not be the measured centre, were 2.01 eV too high (62%). Against 46 measured levels of main-group defects in bulk crystals, placed in the middle of such stacks' channels, HSE06 gave a value for 43, and was 0.13 eV off on average (7% of the gap). That missed our marks, but beat predicting no change between like cases. Against 24 measured levels of transition metals placed likewise, HSE06 was 0.18 eV off on average (13% of the gap). That passed our check. Against 9 measured levels in insulators, which are less surely assigned, HSE06 gave a value for 7, and was 0.54 eV off on average (8% of the insulator's calculated gap), mostly too low. That missed our marks, but beat predicting no change between like cases. Against 36 measured valence offsets at insulators, HSE06 was 0.73 eV off on average (36% of their size), mostly too low. That missed our marks, but beat predicting no change between like cases. HSE06's isotropic hyperfine couplings were a median of 22% from 9 measured ones. That missed our marks, but beat predicting no change between like cases. For SiO₂ on Si(001), the HSE06 barrier for holes from Si into amorphous SiO₂, as a mean over its interfaces, is 0.74 eV (17%) under the median of 4 laboratories' measurements. For SiO₂ on Si(001), the HSE06 barrier for electrons from the valence edge of Si into amorphous SiO₂, as a mean over its interfaces, is 0.49 eV (12%) under the median of 2 laboratories' measurements."], "members": [{"member": "a dangling bond on Si, backed by three O, at H139, 3.1 Å into the amorphous SiO₂ from interface 1, Si(001) under SiO₂", "HSE06": -1.31, "HISS": -1.23, "r²SCAN": -1.13}, {"member": "a dangling bond on Si, backed by three Si (a model of the Pb1 centre), at H136, 0.7 Å into the Si from interface 2, Si(001) under SiO₂", "HSE06": 0.5, "HISS": 0.57, "r²SCAN": 0.5}, {"member": "a dangling bond on Si, backed by two Si and one O, at H133, 1.3 Å into the Si from interface 1, Si(001) under SiO₂", "HSE06": -0.38, "HISS": -0.32, "r²SCAN": -0.32}], "agreement": {"margin": 0.05, "all methods": {"on_each_member's_sign": {"agree": 3, "disagree": 0}, "on_each_pair's_order": {"agree": 3, "disagree": 0}}, "HISS against HSE06": {"on_each_member's_sign": {"agree": 3, "disagree": 0}, "on_each_pair's_order": {"agree": 3, "disagree": 0}, "mean_difference": 0.07, "mean_absolute_difference_as_percent_of_the_mean_size": 9.6, "mean_absolute_difference_in_changes_between_members_as_percent_of_their_mean_size": 1.1}, "r²SCAN against HSE06": {"on_each_member's_sign": {"agree": 3, "disagree": 0}, "on_each_pair's_order": {"agree": 3, "disagree": 0}, "mean_difference": 0.08, "mean_absolute_difference_as_percent_of_the_mean_size": 11.0, "mean_absolute_difference_in_changes_between_members_as_percent_of_their_mean_size": 9.9}}}]}